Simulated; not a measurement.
{"formula": "Ca4GeSe5", "space_group": "I4", "property": "surface energy and band edges", "of": {"face": "(1 0 0)", "terminations": ["GeSe, with CaSe at 0.93 Å beneath it as cut", "CaSe, with CaSe at 0.95 Å and CaSe at 1.84 Å beneath it as cut"]}, "method": {"name": "r²SCAN+rVV10 on a slab, with HSE06 for the band edges that are marked so", "program": "dft", "known_error": "In our tests on ten faces, ionisation energies were on average 0.4 eV off in HSE06 and 0.8 in r²SCAN, and up to 1.1 and 1.7 too low (MgO), and seven faces' affinities 0.3 and 0.4 eV off on average, and up to 0.9 and 1.2; the surface energy is untested."}, "notes": ["The cut breaks 11.0 Ca–Se (2.93 to 2.98 Å) and 3.7 Ge–Se (2.91 Å) bonds per nm², for the two new faces together.", "The slab's two sides differ, so its energy and stress are their means, and any pair of numbers is in the order of the terminations.", "The slab is bare and stoichiometric. A learned potential (PET-OMat) chose its cut and starting positions, from which r²SCAN+rVV10 relaxed it, with its middle held. A reconstruction may have been missed.", "The remaining notes are on the crystal's structure and ground state.", "The gap in r²SCAN+rVV10 is typically 20 to 30% too narrow, by our tests."], "caution": "Some of these results are doubtful; see the notes after them.", "structure": {"cell": {"a": 9.286, "c": 5.893}, "sites": [["Ca", "8c", 0.1008, 0.3004, 0], ["Ge", "2a", 0, 0, 0.4677], ["Se", "2a", 0, 0, 0.035], ["Se", "8c", 0.0987, 0.2963, 0.4988]], "relaxed_in": "r²SCAN+rVV10", "starting_structure": "a calculated one from the Alexandria database", "slab": {"atoms": 50, "thickness_A": 23.2, "surface_cell": {"a": 5.89, "b": 9.29, "gamma": 90.0}}}, "values": {"mean_surface_energy_J_per_m2": 0.62, "ionisation_energy_eV": [5.22, 4.58], "electron_affinity_eV": [2.84, 2.2], "ionisation_energy_hse06_eV": [5.36, 4.73], "electron_affinity_hse06_eV": [2.57, 1.94], "mean_tensile_surface_stress_averaged_over_directions_N_per_m": 0.5, "outer_atoms_move_out_from_slab_middle_A": [{"Ge": -0.21, "Se": 0.02}, {"Ca": -0.1, "Se": 0.1}]}, "ground_state": {"method": "r²SCAN+rVV10", "program": "dft", "energy_above_hull_meV_per_atom": 36, "magnetic_order": "none"}, "notes_on_the_results": {"notes": ["The final run, on a finer mesh than the relaxation's, leaves forces of up to 0.20 eV/Å, so the moves are rough.", "Another cut of this face gives 0.62 J/m²."]}, "run_times": {"this_property": ["The learned potential PET-OMat, first guess at the structure, which DFT may not use (10 atoms): 11 s on 4 vCPUs (Intel Xeon).", "The learned potential PET-OMat, screening and relaxations of candidate slabs, 3 runs (at most 128 atoms): from 62 s (1 face) to 4.9 min (14 faces) on 16 vCPUs (AMD EPYC), summing to 7.0 min.", "r²SCAN+rVV10 relaxation in a fixed cell, 10 runs (cell with vacuum): from 17 s (20 atoms, 9 k-points, 5 steps) to 79 s (60 atoms, 9 k-points, 6 steps) on 16 vCPUs, summing to 7.2 min.", "r²SCAN+rVV10 single point, 16 runs: from 13 s (20 atoms, 12 k-points, cell with vacuum) to 3.8 min (100 atoms, 8 k-points, cell with vacuum) on 16 vCPUs, summing to 12 min.", "r²SCAN+rVV10 single point, 6 runs: from 9 s (10 atoms, 48 k-points) to 27 s (40 atoms, 3 k-points, cell with vacuum) on 4 vCPUs (AMD EPYC), summing to 93 s.", "r²SCAN+rVV10 single point with band energies, 5 runs (cell with vacuum): from 1.7 min (60 atoms, 8 k-points, bands at 18 k-points) to 6.7 min (100 atoms, 8 k-points, bands at 13 k-points) on 16 vCPUs, summing to 16 min.", "r²SCAN+rVV10 single point with band energies (10 atoms, 45 k-points, bands at 1 k-point): 5 s on 4 vCPUs (AMD EPYC).", "HSE06 single point with band energies (10 atoms, 45 k-points, bands at 6 k-points): 23 s on 16 vCPUs (AMD EPYC).", "HSE06 single point, 5 runs (cell with vacuum): from 35 s (20 atoms, 6 k-points) to 2.6 min (60 atoms, 3 k-points) on 16 vCPUs, summing to 8.3 min.", "Together these used 14 vCPU-hours.", "These runs were for 5 cuts of its faces together."]}}